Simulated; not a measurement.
{"fragment": "CH3", "formula": "CH3", "covered_by": "Cl*, 10 in the cell, or 8.1 a nm²", "face": "tetragonal MoSi₂(112)", "about": "Part of a network of reactions for the thermal atomic layer deposition of MoSi2 on itself. The slab was cut from the crystal at rev-vdW-DF2's lattice (a = 3.215, c = 7.867 Å), and is 8.3 Å thick, with its lowest 57% of atoms held and Si outermost. In rev-vdW-DF2 it had the lowest surface energy of 19 endings of 9 low-index faces that aren't polar, each in its smallest cell, at chemical potentials midway between those of the film's equilibria with its two neighbouring solids. In rev-vdW-DF2's tests of this slab with Cl, CO and an adatom, a finer k-mesh than the energies' moved an energy of adsorption by up to 0.02 eV (1.8%), a wider cell (where the site was the same) by 0.03 eV (2.3%), and more held layers by 0.09 eV (7.4%), where the percentages are of those energies' mean size. Its outer atoms shift off their symmetric places, in patterns that lie within 0.02 eV a cell of one another. The film is taken to be this form of the crystal, though it may grow in another, or be amorphous.", "method": "Plane-wave PAW DFT in our DFT code. rev-vdW-DF2 made the structures and vibrations, from starts that learned potentials proposed, and r²SCAN+rVV10, optB88-vdW and RPBE are single points on those structures. optB88-vdW is close kin to rev-vdW-DF2, so their agreement shows little. RPBE has no dispersion, so it binds large fragments too weakly, to the slab and to each other. A star marks what is adsorbed. Energies are electronic, with no zero-point energy unless they say so. PET-MAD ran with D3 dispersion. The slab is Mo24Si60, with its lowest 48 atoms held, in a cell of 1.24 nm² by 25 Å, with a dipole correction. Its k-mesh is 2×2 shifted for structures and 3×3 for energies, which are extrapolated from a Gaussian smearing of 0.2 eV. Each energy had a search for lower electronic states. rev-vdW-DF2's also tested for a magnet, and the other methods have spin only where it found one. In a bond or a structure the slab's atoms are marked (s) and the layer's (l), and z is from the slab's highest atom under the layer alone. Atoms count as bonded within 1.22 times the sum of their covalent radii plus 0.1 Å, and hollows of different stacking aren't told apart. Wavenumbers are with the slab held still, so by the reduced mass the stretch of a bond to one of its atoms is too low, by up to about half where that atom is much the lighter. The layer is held still too, so the stretch of a heavy atom's bond to one of its light atoms can be several times too low. The layer's copies are spectators, and whatever the equation names is added to them. Every structure has that same count, which stay whole on the slab but are arranged anew, and its energy is taken against the layer alone, as its own search arranged it, which needn't be the lowest way. What is added can squeeze the spectators into the rest of a small cell, which can cost more than on a wide face at this coverage. Only a metal atom that is added, bare or in a complex, may bond to spectators, and not if one of its ligands is their like. Any other bond to one counts as another species, and so as another step. Whether such a layer would form, or last at a process's temperature, isn't tested here.", "the_layer_alone_in_rev-vdW-DF2": {"copies_by_their_bonds": {"Cl to 1 Si": 7, "Cl to 1 Mo and 1 Si": 3}, "it_rebuilds_the_face": "It moves atoms of the slab by up to about 1.3 Å."}, "known_errors": ["Against 9 binding energies of H, O and small molecules on Ru, Rh and Ir, derived from measurements, the mean absolute error was 0.33 eV (29% of the mean size) in rev-vdW-DF2, 0.49 (43%) in r²SCAN+rVV10, 0.33 (29%) in optB88-vdW and 0.29 (25%) in RPBE. In rev-vdW-DF2, all of them were too strong. RPBE's error is mostly that of NH₃ and two alkanes, which it binds too weakly or not at all. In rev-vdW-DF2, 7 differences between them of over 0.2 eV (0.61 on average) were 25% off, and 100% had the right sign. So rev-vdW-DF2 missed our pass mark (0.2 eV and 25%, with differences under 50% off and 85% right in sign). Trends between faces are barely tested. No measured case had a halogen, a precursor or a large ligand, or was on Mo or a compound.", "That check is of clean faces. Among spectators only two values were checked, water's binding among O on Ru and CO's barrier to burning among O on Rh (with 0.44 of a layer, against the measured 0.5), and the mean absolute error was 0.18 eV (20% of the mean size) in rev-vdW-DF2, 0.33 (37%) in r²SCAN+rVV10, 0.18 (21%) in optB88-vdW and 0.27 (30%) in RPBE. These are too few for a pass.", "A lower arrangement may exist. A fragment that is no step's reactant has seldom had such a start.", "Of 161 random states and tops on covered faces, a search twice as long from another seed found one lower by over 0.1 eV for 29 (18%), by 1.12 eV at most, and only a higher one for 25. It found one for 1 of the 2 that had none.", "In 14 random cases with no spin in the narrower cells, VASP's r²SCAN+rVV10 gave the saddles' heights over their two ends within 0.008 eV of this program's on average (1.0% of their mean size), and 0.04 eV at worst."], "search": "The learned potential PET-MAD relaxed 124 starts, and then 64 changes to the lowest. Some were set aside, as it bonded to a spectator (15 starts); one of the slab's atoms left its site (11 starts); a spectator rose out of contact with the slab (3 starts). Another learned potential relaxed the lowest again. DFT relaxed 3 of the proposed structures.", "reaction": "CH3(g) → CH3*", "its_energy_eV": {"covered": {"rev-vdW-DF2": -1.84, "r²SCAN+rVV10": -1.58, "optB88-vdW": -1.96, "RPBE": -1.31, "range": "0.65 eV, 39% of their mean size (0.38 eV without RPBE)", "signs": "agree"}, "clean": {"rev-vdW-DF2": -2.84, "r²SCAN+rVV10": -2.8, "optB88-vdW": -2.82, "RPBE": -2.48}}, "rise_from_the_clean_face_eV": {"rev-vdW-DF2": 1.0, "r²SCAN+rVV10": 1.22, "optB88-vdW": 0.86, "RPBE": 1.17, "range": "0.36 eV, 34% of their mean size (0.36 eV without RPBE)", "signs": "agree"}, "in_rev-vdW-DF2": {"bonded": "C to 1 Si", "bonded_on_the_clean_face": "C to 1 Si", "bonds_to_the_slab_Å": {"C1–Si(s)": [1.89]}, "own_bonds_Å": {"C1–H2": 1.1, "C1–H3": 1.1, "C1–H4": 1.1}, "bader_charge_e": -0.57, "bader_charges_e": {"C1": -0.72, "H2": 0.05, "H3": 0.05, "H4": 0.04}, "work_function_eV": {"the_layer_alone": 5.7, "with_it": 5.69}, "to_the_nearest_spectators_Å": ["H3–Cl(l) 3.14", "H2–Cl(l) 3.32", "C1–Cl(l) 3.34"], "structure_Å": "C1 0.00 0.00 1.22; H2 -0.63 -0.71 1.78; H3 -0.31 1.03 1.46; H4 1.05 -0.12 1.52; Si(s) -0.13 -0.22 -0.65; Cl(l) -0.18 4.16 1.69; Cl(l) -2.45 -3.01 0.22; Cl(l) 0.79 -3.21 1.67"}, "notes_on_the_results": {"doubts": ["CH3*, with the layer, moves an atom of the slab by about 1.77 Å, so it doesn't simply lie on the face as that was cut."]}, "run_times": ["a search for a fragment's layers with the learned potential PET-MAD (102 atoms): 1,778 s on 16 vCPUs (AMD EPYC).", "anneals by molecular dynamics, and relaxations with a learned potential, and not DFT (94 atoms): 93 s on one shared H100.", "relaxations with a learned potential, and not DFT, 2 runs (94 to 98 atoms): 1 to 3 s each on one shared H100.", "rev-vdW-DF2 relaxation of a slab in our DFT code, 8 runs (94 to 98 atoms): 45 to 164 s each on 16 vCPUs (AMD EPYC, Intel Xeon).", "rev-vdW-DF2 single point on a slab in our DFT code, with a search for lower electronic states, 3 runs (94 to 98 atoms): 82 to 294 s each on 16 vCPUs (AMD EPYC, Intel Xeon).", "a search for a fragment's poses with the learned potential PET-MAD (88 atoms): 159 s on 16 vCPUs (AMD EPYC).", "a search for a fragment's poses among spectators with the learned potential PET-MAD (98 atoms): 543 s on 16 vCPUs (AMD EPYC).", "r²SCAN+rVV10 single point on a slab in our DFT code, with a search for lower electronic states, 2 runs (94 to 98 atoms): 91 to 104 s each on 16 vCPUs (AMD EPYC).", "optB88-vdW single point on a slab in our DFT code, with a search for lower electronic states, 2 runs (94 to 98 atoms): 32 to 60 s each on 16 vCPUs (AMD EPYC, Intel Xeon).", "RPBE single point on a slab in our DFT code, with a search for lower electronic states, 2 runs (94 to 98 atoms): 29 to 37 s each on 16 vCPUs (AMD EPYC, Intel Xeon).", "rev-vdW-DF2 force constants of an adsorbate by finite differences in our DFT code (98 atoms): 650 s on 16 vCPUs (Intel Xeon)."]}